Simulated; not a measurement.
{"formula": "Cs3Na2I3Br2", "space_group": "I4/mmm", "property": "spin–orbit splittings at the band edges", "method": {"name": "r²SCAN with spin–orbit coupling", "program": "dft", "known_error": "In our tests on 11 semiconductors with no atom heavier than tellurium, r²SCAN's split-off energies were typically 5% under the measured ones (in Carrier and Wei, arXiv:cond-mat/0403409), while its gaps are usually too narrow, and its spin splittings have had only one test against measurement (Sakano et al., arXiv:1205.3005)."}, "notes": ["The bands, and so the gap, were made self-consistent with spin–orbit coupling, with no atom moved.", "The crystal has an inversion, which with time reversal keeps every level twofold, so no band's spins are split.", "Coordinates of k are in the reciprocal axes of the conventional cell.", "The remaining notes are on the crystal's structure and ground state.", "The gap of a halide in r²SCAN+rVV10 is typically 25 to 35% too narrow, by our tests.", "With spin–orbit coupling a gap in r²SCAN+rVV10 is usually too narrow, so it needn't be nearer the real one than the gap without."], "values": {"r²SCAN_gap_without_the_coupling_eV": 4.27, "r²SCAN_gap_with_the_coupling_eV": 3.97, "valence_top_at": "zone-boundary point k = (0, 0, 1)", "conduction_bottom_at": "Γ", "valence_spin_splitting_meV": 0, "valence_spin_splitting_coefficient_α_eV_Å": 0, "conduction_spin_splitting_meV": 0, "conduction_spin_splitting_coefficient_α_eV_Å": 0}, "structure": {"cell": {"a": 5.483, "c": 29.711}, "sites": [["Cs", "2a", 0, 0, 0], ["Cs", "4e", 0, 0, 0.3634], ["Na", "4e", 0, 0, 0.2245], ["I", "2b", 0, 0, 0.5], ["I", "4e", 0, 0, 0.1241], ["Br", "4d", 0, 0.5, 0.25]], "relaxed_in": "r²SCAN+rVV10", "starting_structure": "a calculated one from the Alexandria database"}, "ground_state": {"method": "r²SCAN+rVV10", "program": "dft", "energy_above_hull_meV_per_atom": 61, "magnetic_order": "none"}, "notes_on_the_results": {"notes": ["Without the coupling, neither edge is a threefold level that lies clear of the other bands, so no split-off energy is given."]}, "run_times": {"this_property": ["r²SCAN single point, 2 runs (10 atoms): 10 s (25 k-points) and 18 s (100 k-points) on 4 vCPUs (Intel Xeon).", "r²SCAN single point with band energies, 2 runs (10 atoms, 25 k-points): 11 s (bands at 6 k-points) and 18 s (bands at 29 k-points) on 4 vCPUs (Intel Xeon).", "r²SCAN+SOC single point with band energies (10 atoms, 25 k-points, with a search for the band edges over many further k-points): 11 s on 16 vCPUs (Intel Xeon).", "Together these used 6.7 vCPU-minutes."]}}